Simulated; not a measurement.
{"material": "V(110) on Sr₂TiO₄(001) (K₂NiF₄ structure)", "family": "metal films on oxides and halides", "design": {"metal": "V(110)", "substrate": "Sr2TiO4(001)"}, "interface": "V(110) on Sr₂TiO₄(001) (K₂NiF₄ structure)", "metal_structure": "bcc", "model": "A clean film on a clean face, at 0 K. It is strained to a common cell with at least six of its atoms to a layer, and never to a smaller one or a multiple of that, even where the two lattices match, so it usually meets the face at many different sites. The work of adhesion is the work to part them, or twice the metal's surface energy if that is less. The contact angle follows from it by the Young–Dupré equation.", "method": "r²SCAN+rVV10 with PAW at 450 eV, in the DFT code. The learned potential PET-MAD searched for the face's reconstruction and the film's placing, and DFT relaxed the lowest that it found, with the ceramic's lower half held and the film's outer layers rigid. There is no dipole correction. Each material's crystal and surface energy, and an insulator's band edges, were calculated once beforehand, and aren't among this design's timed runs.", "check_against_measurements": {"summary": "The work of adhesion was compared with published wetting, mostly read at second hand (Harding 1970, Ogino 1973, Li 1992, Gladkikh 2015, and others). Nearly all is of liquid drops, whose works were divided by 0.78, the median ratio of the liquids' measured tensions to the calculated surface energies. On 46 pairs, changes were 0.73 J/m² off, against 0.84 for predicting none, but changes of substrate alone were no better than predicting none, and Fe, Co and Ni on silica came out about 1 J/m² too low. So the least change is supported only for a change of metal. A single contact angle, fitted to all pairs, does better, at 0.60. Pairs that reacted in the laboratory were left out, though some are allowed here, such as Ti on MgO. The angle was not scored, and the height and the barrier are unchecked. Three pairs that were found later, on Y₂O₃ and BaTiO₃, were missed by 0.4 to 0.6 J/m², and leave those figures nearly as they are. Only 16 of the listed crystals were compared, so the rest are unchecked, as are films of Sb, Bi and compounds.", "properties": {"work of adhesion": {"bar": "missed, with an error in a change of 0.73 J/m² where at most 0.45 was allowed, and 73% of signs right where 80% were needed", "least_change_taken_as_resolved": "0.8 J/m²"}}, "failed": {"a work of adhesion's change between two substrates": "an error in a change of 0.68 J/m², against a bar of 0.45 and 0.60 for predicting no change"}}, "warnings": ["A barrier below about 1 eV may be no barrier at all, since r²SCAN's Fermi level stops near its own conduction edge, which lies up to 0.8 eV below HSE06's.", "There is no Hubbard U, and no spin unless the metal is a magnet, so electrons that pass to the oxide's cations are poorly described."], "caution": "Some of these results are doubtful; see the notes after them.", "work_of_adhesion_J_per_m2": 1.64, "work_to_part_J_per_m2": 1.64, "work_to_part_before_sides_relax_J_per_m2": 3.21, "work_to_part_by_PET_MAD_J_per_m2": 1.27, "given_back_as_sides_relax_J_per_m2": {"film": 0.97, "ceramic": 0.59}, "contact_angle_degrees": 116, "metal_surface_energy_J_per_m2": 2.92, "ceramic_surface_energy_mean_of_both_faces_J_per_m2": 0.91, "first_layer_above_highest_ceramic_atom_angstrom": 2.25, "first_layer_to_nearest_ceramic_atom": {"V–O": {"least_angstrom": 1.87, "mean_angstrom": 2.76, "film_atoms": 12, "film_atoms_near_the_least": 5, "near_means_within_angstrom": 0.35}, "V–Sr": {"least_angstrom": 3.0, "mean_angstrom": 3.2, "film_atoms": 12, "film_atoms_near_the_least": 10, "near_means_within_angstrom": 0.35}, "V–Ti": {"least_angstrom": 4.05, "mean_angstrom": 4.76, "film_atoms": 12, "film_atoms_near_the_least": 5, "near_means_within_angstrom": 0.35}}, "in_the_top_angstrom_of_a_cell_of_the_bare_face": "1 O and 1 Sr", "area_angstrom2": 75.1, "film_principal_strains": [0.0294, -0.0294], "angle_as_laid_between_film_shortest_in_plane_bond_and_face_shortest_repeat_degrees": 7.1, "k_mesh": [3, 3, 1], "electron_barrier_with_HSE06_edges_eV": -0.39, "ceramic_HSE06_gap_on_its_mesh_eV": 3.54, "barrier_range_over_the_middle_atoms_eV": 1.05, "barrier_definition": "The bulk's HSE06 conduction edge, lined up on the electrostatic potential at the slab's middle atoms, less the slab's r²SCAN+rVV10 Fermi level. The range is the span of those atoms' line-ups. That span is between single sites of a thin, relaxed slab, and isn't the mean's error. In 173 test designs the innermost atoms alone moved the mean by at most about 0.25 eV.", "bulk_HSE06_and_r2SCAN_edges_seconds_on_16_CPUs": 85, "crystals": ["Sr₂TiO₄ is indexed in I4/mmm, with a = 3.875 Å, c = 12.558 Å, as DFT relaxed it. It started from the Crystallography Open Database's entry 1517788, which PET-MAD relaxed first."], "structure_relaxed_by_PET_MAD": {"cell_angstrom": [[3.875, 7.75, 0.0], [-7.75, 3.875, 0.0], [0.0, 0.0, 30.181]], "elements": ["O", "O", "O", "O", "O", "Sr", "Sr", "Sr", "Sr", "Sr", "Ti", "Ti", "Ti", "Ti", "Ti", "O", "O", "O", "O", "O", "O", "O", "O", "O", "O", "Sr", "Sr", "Sr", "Sr", "Sr", "O", "O", "O", "O", "O", "O", "O", "O", "O", "O", "Sr", "Sr", "Sr", "Sr", "Sr", "Ti", "Ti", "Ti", "Ti", "Ti", "O", "O", "O", "O", "O", "O", "O", "O", "O", "O", "Sr", "Sr", "Sr", "Sr", "Sr", "O", "O", "O", "O", "O", "V", "V", "V", "V", "V", "V", "V", "V", "V", "V", "V", "V", "V", "V", "V", "V", "V", "V", "V", "V", "V", "V", "V", "V", "V", "V", "V", "V", "V", "V", "V", "V", "V", "V", "V", "V", "V", "V", "V", "V", "V", "V", "V", "V", "V", "V", "V", "V"], "positions_angstrom": [[-3.874, 3.878, 5.5], [-3.874, 7.753, 5.5], [0.001, 0.003, 5.5], [0.001, 3.878, 5.5], [0.001, 7.753, 5.5], [-1.941, 5.809, 5.659], [-1.941, 9.684, 5.659], [-5.816, 5.809, 5.659], [1.934, 5.809, 5.659], [-1.941, 1.934, 5.659], [-3.876, 3.873, 7.447], [-3.876, 7.748, 7.447], [-3.876, 11.623, 7.447], [-0.001, 3.873, 7.447], [-0.001, 7.748, 7.447], [-1.939, 3.872, 7.456], [-1.939, 7.747, 7.456], [-5.814, 3.872, 7.456], [1.936, 3.872, 7.456], [1.936, 7.747, 7.456], [-3.879, 5.811, 7.457], [-3.879, 9.686, 7.457], [-0.004, 1.936, 7.457], [-0.004, 5.811, 7.457], [-0.004, 9.686, 7.457], [-1.938, 5.812, 9.307], [-1.938, 9.687, 9.307], [-5.812, 5.812, 9.307], [1.938, 5.812, 9.307], [-1.938, 1.938, 9.307], [-3.875, 3.875, 9.466], [-3.875, 7.75, 9.466], [0.0, 0.0, 9.466], [0.0, 3.875, 9.466], [0.0, 7.75, 9.466], [-1.981, 5.866, 11.834], [-1.952, 9.631, 11.86], [-5.752, 5.834, 11.832], [1.972, 5.804, 11.831], [-1.96, 1.919, 11.806], [-3.883, 3.872, 11.92], [-3.872, 7.747, 11.94], [0.012, -0.007, 11.917], [0.026, 3.861, 11.908], [-0.018, 7.772, 11.919], [-1.929, 5.802, 13.736], [-1.953, 9.7, 13.794], [-5.795, 5.778, 13.766], [1.924, 5.828, 13.731], [-1.924, 1.948, 13.716], [-3.856, 5.806, 13.918], [-3.894, 9.688, 13.897], [0.015, 1.927, 13.744], [0.001, 5.824, 13.74], [0.008, 9.691, 13.859], [-1.921, 3.875, 13.736], [-1.963, 7.742, 13.942], [-5.808, 3.865, 13.753], [1.973, 3.878, 13.875], [1.927, 7.764, 13.82], [-3.808, 3.858, 15.583], [-3.91, 7.742, 15.656], [-0.08, -0.014, 15.564], [0.087, 3.846, 15.476], [-0.063, 7.785, 15.554], [-1.739, 5.591, 15.959], [-1.948, 9.848, 15.941], [-5.883, 5.628, 15.904], [1.724, 5.948, 15.971], [-1.757, 2.079, 15.932], [-1.687, 7.586, 18.573], [0.17, 11.486, 18.576], [-1.954, 10.04, 17.808], [-4.227, 9.0, 18.595], [-0.018, 14.064, 18.563], [-2.078, 13.082, 17.771], [-4.317, 11.689, 18.595], [-6.392, 10.008, 17.804], [-2.866, 15.317, 18.548], [-5.362, 13.969, 17.778], [0.54, 8.806, 18.509], [2.32, 13.015, 17.781], [-0.329, 6.974, 20.418], [1.55, 10.836, 20.38], [-0.699, 9.583, 20.441], [-2.952, 8.274, 20.493], [1.222, 13.411, 20.453], [-1.083, 12.196, 20.416], [-3.245, 10.842, 20.446], [-5.562, 9.596, 20.421], [-1.38, 14.77, 20.457], [-3.635, 13.508, 20.364], [-5.844, 12.171, 20.417], [-4.016, 16.102, 20.33], [-1.678, 7.647, 22.577], [0.26, 11.522, 22.577], [-2.001, 10.23, 22.577], [-4.261, 8.939, 22.577], [-0.063, 14.105, 22.577], [-2.323, 12.814, 22.577], [-4.584, 11.522, 22.577], [-6.844, 10.23, 22.577], [-2.646, 15.397, 22.577], [-4.907, 14.105, 22.577], [0.583, 8.939, 22.577], [2.52, 12.814, 22.577], [-0.386, 7.001, 24.682], [1.552, 10.876, 24.682], [-0.709, 9.584, 24.682], [-2.969, 8.293, 24.682], [1.229, 13.459, 24.682], [-1.032, 12.168, 24.682], [-3.292, 10.876, 24.682], [-5.552, 9.584, 24.682], [-1.355, 14.751, 24.682], [-3.615, 13.459, 24.682], [-5.876, 12.168, 24.682], [-3.938, 16.043, 24.682]]}, "structure_relaxed_by_DFT": {"cell_angstrom": [[3.875, 7.75, 0.0], [-7.75, 3.875, 0.0], [0.0, 0.0, 30.181]], "elements": ["O", "O", "O", "O", "O", "Sr", "Sr", "Sr", "Sr", "Sr", "Ti", "Ti", "Ti", "Ti", "Ti", "O", "O", "O", "O", "O", "O", "O", "O", "O", "O", "Sr", "Sr", "Sr", "Sr", "Sr", "O", "O", "O", "O", "O", "O", "O", "O", "O", "O", "Sr", "Sr", "Sr", "Sr", "Sr", "Ti", "Ti", "Ti", "Ti", "Ti", "O", "O", "O", "O", "O", "O", "O", "O", "O", "O", "Sr", "Sr", "Sr", "Sr", "Sr", "O", "O", "O", "O", "O", "V", "V", "V", "V", "V", "V", "V", "V", "V", "V", "V", "V", "V", "V", "V", "V", "V", "V", "V", "V", "V", "V", "V", "V", "V", "V", "V", "V", "V", "V", "V", "V", "V", "V", "V", "V", "V", "V", "V", "V", "V", "V", "V", "V", "V", "V", "V", "V"], "positions_angstrom": [[-3.874, 3.878, 5.5], [-3.874, 7.753, 5.5], [0.001, 0.003, 5.5], [0.001, 3.878, 5.5], [0.001, 7.753, 5.5], [-1.941, 5.809, 5.659], [-1.941, 9.684, 5.659], [-5.816, 5.809, 5.659], [1.934, 5.809, 5.659], [-1.941, 1.934, 5.659], [-3.876, 3.873, 7.447], [-3.876, 7.748, 7.447], [-3.876, 11.623, 7.447], [-0.001, 3.873, 7.447], [-0.001, 7.748, 7.447], [-1.939, 3.872, 7.456], [-1.939, 7.747, 7.456], [-5.814, 3.872, 7.456], [1.936, 3.872, 7.456], [1.936, 7.747, 7.456], [-3.879, 5.811, 7.457], [-3.879, 9.686, 7.457], [-0.004, 1.936, 7.457], [-0.004, 5.811, 7.457], [-0.004, 9.686, 7.457], [-1.938, 5.812, 9.307], [-1.938, 9.687, 9.307], [-5.812, 5.812, 9.307], [1.938, 5.812, 9.307], [-1.938, 1.938, 9.307], [-3.875, 3.875, 9.466], [-3.875, 7.75, 9.466], [0.0, 0.0, 9.466], [0.0, 3.875, 9.466], [0.0, 7.75, 9.466], [-1.99, 5.866, 11.803], [-1.972, 9.626, 11.82], [-5.765, 5.836, 11.803], [1.959, 5.798, 11.791], [-1.969, 1.914, 11.774], [-3.89, 3.878, 11.927], [-3.879, 7.736, 11.943], [-0.002, -0.008, 11.923], [0.011, 3.855, 11.914], [-0.033, 7.772, 11.926], [-1.94, 5.804, 13.71], [-1.967, 9.694, 13.748], [-5.814, 5.776, 13.736], [1.911, 5.818, 13.678], [-1.939, 1.946, 13.682], [-3.872, 5.8, 13.885], [-3.913, 9.683, 13.862], [-0.003, 1.923, 13.72], [-0.011, 5.814, 13.718], [-0.011, 9.69, 13.816], [-1.933, 3.872, 13.708], [-1.969, 7.742, 13.902], [-5.828, 3.86, 13.719], [1.951, 3.872, 13.847], [1.906, 7.753, 13.795], [-3.833, 3.856, 15.538], [-3.912, 7.744, 15.627], [-0.108, -0.02, 15.534], [0.065, 3.854, 15.453], [-0.058, 7.791, 15.533], [-1.766, 5.612, 15.932], [-1.974, 9.825, 15.908], [-5.913, 5.611, 15.885], [1.693, 5.91, 15.968], [-1.796, 2.073, 15.885], [-1.673, 7.573, 18.495], [0.19, 11.391, 18.524], [-1.961, 10.047, 17.778], [-4.199, 8.989, 18.587], [-0.05, 14.016, 18.544], [-2.119, 12.982, 17.752], [-4.342, 11.699, 18.556], [-6.387, 9.96, 17.803], [-2.797, 15.275, 18.521], [-5.388, 13.971, 17.731], [0.607, 8.675, 18.52], [2.274, 12.992, 17.778], [-0.332, 6.945, 20.321], [1.556, 10.826, 20.346], [-0.693, 9.552, 20.377], [-2.933, 8.235, 20.43], [1.225, 13.375, 20.381], [-1.054, 12.15, 20.382], [-3.229, 10.846, 20.349], [-5.568, 9.579, 20.354], [-1.376, 14.744, 20.421], [-3.617, 13.494, 20.262], [-5.816, 12.165, 20.422], [-3.988, 16.069, 20.263], [-1.676, 7.625, 22.446], [0.261, 11.5, 22.446], [-1.999, 10.208, 22.446], [-4.26, 8.917, 22.446], [-0.062, 14.083, 22.446], [-2.322, 12.792, 22.446], [-4.582, 11.5, 22.446], [-6.843, 10.208, 22.446], [-2.645, 15.375, 22.446], [-4.905, 14.083, 22.446], [0.584, 8.917, 22.446], [2.522, 12.792, 22.446], [-0.384, 6.979, 24.55], [1.553, 10.854, 24.55], [-0.707, 9.562, 24.55], [-2.968, 8.271, 24.55], [1.23, 13.437, 24.55], [-1.03, 12.146, 24.55], [-3.291, 10.854, 24.55], [-5.551, 9.562, 24.55], [-1.353, 14.729, 24.55], [-3.614, 13.437, 24.55], [-5.874, 12.146, 24.55], [-3.937, 16.021, 24.55]]}, "notes_on_the_results": {"known_limit": "The size of a negative barrier is unsure. Such a value says only that this method finds no barrier, with r²SCAN+rVV10's Fermi level above even HSE06's bulk conduction edge. Electrons can then enter the ceramic and bend its bands over 1 to 3 nm, so the value depends on the depth at which it's read, which here is the middle of a thin slab. On TiO₂ and titanates, and less so on NaTaO₃ and WO₃, a negative value may come more from the line-up than from bending, as it depends on which atoms place the edge. Which atoms place the edge correctly wasn't established.", "warnings": ["The ceramic's top, from which the height is taken, is at its highest O, and 0.24 Å above the bare face's. Of the atoms in its outer 1 Å, 5 of 5 O have risen by 0.16 to 0.24 Å and 1 of 5 Sr has sunk by 0.10 Å. The rest have kept their heights within 0.1 Å."]}, "run_times": ["search of a film's placings with PET-MAD (118 atoms): 111 s on 16 vCPUs (AMD EPYC).", "r²SCAN+rVV10 relaxation of a slab, 5 runs (48 to 118 atoms): 55 to 911 s each on 16 vCPUs (AMD EPYC, Intel Xeon).", "r²SCAN+rVV10 levels of a slab (118 atoms): 108 s on 16 vCPUs (Intel Xeon)."]}